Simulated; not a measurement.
{"formula": "Sr3MnTi2O9", "space_group": "P-3m1", "property": "effective masses", "method": {"name": "r²SCAN+U without spin–orbit coupling or phonons, as the bare bands' conductivity masses, averaged over each edge's carriers at 300 K", "program": "The DFT code and BoltzTraP2 26.3.1", "known_error": "We have no test on magnets, whose masses depend strongly on the functional and the U."}, "notes": ["A carrier's mass is the harmonic mean over directions.", "The distance to the next band is the least at one k-point, among the states within 0.1 eV of the edge.", "The masses are averaged over magnetic domains.", "The moments are held in their order, which a real crystal may have lost at 300 K. Another order, even of nearly the same energy, can halve or double a heavy mass.", "These masses can depend strongly on the U, and with the same U two codes differed by a quarter in one of our tests. Real carriers in such a crystal may hop as small polarons, which are left out.", "The remaining notes are on the crystal's structure and ground state.", "In our tests on oxides, the gap in r²SCAN with a U missed measured ones by 0.5 eV on average, and was about as often too wide as too narrow.", "r²SCAN+U can choose the wrong magnetic order, or give one to a crystal that really has none."], "caution": "The crystal's structure or ground state is in some doubt; see the notes after the results.", "values": {"electron_mass_mₑ": 1.4, "electron_density_of_states_mass_mₑ": 2.0, "effective_density_of_conduction_states_at_300_K_per_cm3": 7e+19, "distance_to_the_next_conduction_band_of_its_spin_eV": 0.01, "hole_mass_mₑ": 1.9, "hole_masses_by_direction_mₑ": {"in the ab plane": 1.9, "along c": 1.9}, "hole_density_of_states_mass_mₑ": 4.9, "effective_density_of_valence_states_at_300_K_per_cm3": 2.7e+20, "distance_to_the_next_valence_band_of_its_spin_eV": 0.0}, "structure": {"cell": {"a": 5.473, "c": 6.705}, "sites": [["Sr", "1a", 0, 0, 0], ["Sr", "2d", "1/3", "2/3", 0.3359], ["Mn", "1b", 0, 0, 0.5], ["Ti", "2d", "1/3", "2/3", 0.8301], ["O", "3e", 0.5, 0, 0], ["O", "6i", 0.1639, 0.8361, 0.6634]], "relaxed_in": "r²SCAN+U (U = 1.7 eV on Mn and 1.4 eV on Ti)", "starting_structure": "a calculated one from the Alexandria database"}, "ground_state": {"method": "r²SCAN+U", "program": "dft", "energy_above_hull_meV_per_atom": 0, "magnetic_order": "antiferromagnetic"}, "notes_on_the_results": {"notes": ["Three bands of one spin meet at the valence top.", "The magnetic cell is twice as large as the crystal's primitive cell. That folds the bands, so the next band can be the same one, brought from another wavevector.", "The remaining notes are on the crystal's structure and ground state.", "A non-collinear magnetic order, of which none was calculated, is likely to be lower."]}, "run_times": {"this_property": ["r²SCAN+U single point with band energies, 6 runs (30 atoms, 144 k-points, spin-polarised): from 39 s (bands at 50 k-points) to 2.1 min (bands at 320 k-points) on 16 vCPUs (AMD EPYC), summing to 8.7 min.", "BoltzTraP2, band interpolation and Boltzmann transport (30 atoms, 22 bands, 625 irreducible k-points): 32 s on 4 vCPUs (AMD EPYC).", "Together these used 2.4 vCPU-hours."]}}